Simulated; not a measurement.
{"formula": "MnAu2Zn3", "space_group": "Cmmm", "property": "magnetic ground state among collinear orders", "method": {"name": "r²SCAN", "program": "dft", "known_error": "On metals of V to Ni other than oxides and halides in our tests, it told rightly whether a magnet has a net moment or is an antiferromagnet in 82 of 96, made strong magnets' net moments 14% too large on average, and gave moments to 13 of 22 that have no magnetic order. Its competing phases and elements may have used any of our builds. Put on one zero, their energies agreed within 0.13 meV per atom in nine of ten, but about one magnetic run in fifty ended in another state."}, "notes": ["The moments are spins alone, and a site's is that within a sphere whose radius is about 0.4 of its atom's shortest bond.", "The values with spin–orbit coupling rest on a further run, with no atom moved and the spins started along c. All the others leave it out.", "Plain r²SCAN's moments in the antiferromagnetic metals that we tested were about right where the measured ones are large, but 1 to 2 μB too high where those are about 2 μB or less. Plain r²SCAN also gives moments, small or large, to many metals that have no magnetic order."], "caution": "Some of these results are doubtful; see the notes after them.", "structure": {"cell": {"a": 3.928, "b": 11.969, "c": 3.877}, "sites": [["Mn", "2a", 0, 0, 0], ["Au", "4i", 0, 0.3388, 0], ["Zn", "2c", 0.5, 0, 0.5], ["Zn", "4j", 0, 0.1651, 0.5]], "relaxed_in": "r²SCAN", "starting_structure": "a calculated one from the Alexandria database"}, "values": {"magnetic_order": "antiferromagnetic", "kind_of_order_is_decided_in_this_method": true, "net_moment_μB_per_formula_unit": 0.0, "site_moments_μB": {"Mn": [3.94, -3.94], "Au": [0.06, -0.06]}, "with_spin_orbit": {"sizes_of_spin_moments_μB": {"Mn": 3.94}}, "without_it_on_the_same_k_points": {"sizes_of_spin_moments_μB": {"Mn": 3.95}}, "list_of_orders": [{"order": "the ground state's order (spins opposed in all of the Mn–Mn pairs at 3.84 Å, none at 4.00 Å and all at 6.30 Å)", "energy_meV_per_magnetic_atom": -15.0}, {"order": "spins opposed in none of the Mn–Mn pairs at 3.84 Å, all at 4.00 Å and half at 6.30 Å", "energy_meV_per_magnetic_atom": -5.9}, {"order": "parallel spins", "energy_meV_per_magnetic_atom": 0}, {"order": "spins opposed in none of the Mn–Mn pairs at 3.84 Å, none at 4.00 Å and all at 6.30 Å", "energy_meV_per_magnetic_atom": 21}]}, "ground_state": {"method": "r²SCAN", "program": "dft", "energy_above_hull_meV_per_atom": 25}, "notes_on_the_results": {"notes": ["By their coarse meshes of k-points, the list's energies can be several meV off.", "Spins are opposed in all of the Mn–Mn pairs at 3.88 Å and in none at 3.93 Å.", "This is the lowest state found from six collinear starts. The list's distances and energies, per Mn, are from rougher runs with fewer k-points, on the structure relaxed from parallel spins. With the two compared states relaxed and with the full k-points, this state lies 19.1 meV per Mn below parallel spins. The list leaves out further states, from +34 up."]}}